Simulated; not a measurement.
{"material": "amorphous Ti₀.₈Ta₀.₂O₂.₁ on InSb", "family": "amorphous insulators on silicon, germanium and other cubic channels", "design": {"channel": "InSb", "host": "Ti", "guest": "Ta", "share": 0.2, "nitrogen": 0}, "what": "one periodic stack of amorphous Ti₀.₈Ta₀.₂O₂.₁ and InSb(001), with two interfaces", "formula": "In48Ta12Ti48O138Sb40", "method": "A stack is periodic, with two abrupt interfaces on InSb(001), and has no native oxide, interlayer, hydrogen or fixed charge. Both of the channel's faces end in In. The insulator has just enough extra anions to take the electrons of the faces' cut bonds. The insulator was melted and quenched between the faces by the learned potential PET-MAD, with every mass set to 25 u, under restraints that keep the channel whole, its back bonds free of anions, the anions apart and the film unpolarised. Then r²SCAN relaxed it for up to about eight steps at one k-point, with the channel's inner planes held, and lined up the two sides by the potentials at their atoms. The insulator's edges are medians over 6 cells of the glass alone, which PET-MAD quenched and r²SCAN relaxed. They are from PBE0 with 1/ε∞ of exact exchange, in one snapshot of PET-MAD's zero-point and 300 K vibrations. The channel's edges are HSE06's at r²SCAN's lattice, with the valence edge raised as spin–orbit coupling raises r²SCAN's. The code is our DFT code, but for the channel's lattice and spin–orbit shift and the glass's ε∞, which are VASP's.", "check_against_measurements": {"summary": "This method failed its check, against internal photoemission from one group on 12 channels and photoemission from seven groups on silicon. Between channels, a change in the insulator's conduction edge over the channel's valence edge was 0.68 eV off (root mean square), where 0.5 was allowed and predicting no change gives 0.70. A change of insulator was 0.69 eV off for electrons, against 0.64, and 0.87 for holes, against 0.92. Without silica, both were about twice as far off as predicting no change. Against internal photoemission, the conduction edges of insulators other than silica lay 0.5 eV too low on silicon, on average, and 0.5 eV too high on germanium. Barriers for holes were 0.7 eV too high on average, and Al₂O₃'s and HfO₂'s on silicon 0.9 to 2.3 eV too high. Nine of the alloy channels weren't compared, SiGe among them. The channel's gap, which the barrier for electrons subtracts, is unchecked, as are the density, the permittivity and the bonds.", "properties": {}}, "caveats": ["The potential feels no long-range field, and it sets where the ions near the interface end up, and so the interface's dipole. Melting eight pairs again in r²SCAN moved their mean barriers by up to 0.7 eV, and the standard errors leave that out.", "A stack has a gap if r²SCAN gives it over 0.3 eV at its one k-point. The others are averaged in, and the mean is unsound if they are the majority.", "By our own rule, a cell is partly crystallised if its cations' strongest Bragg peak is over half a perfect crystal's. Glassy ones have 0.15 to 0.4 of it, and some lie between.", "The hybrid's gaps of these glasses can miss those of real films by about 2 eV either way. Silica's is 9.9 eV against a measured 8.9 (Afanas'ev and Stesmans, 2000)."], "caution": "Some of these results are doubtful; see the notes after them.", "this_stack": {"electron_barrier_ev": 1.498, "hole_barrier_ev": 3.35, "r2scan_gap_at_one_k_point_ev": 0.739}, "mean_of_all_stacks": {"electron_barrier_ev": 1.796, "hole_barrier_ev": 3.053, "percent_with_a_gap": 100.0}, "partly_crystallised": false, "strongest_bragg_peak_of_the_cations": 0.177, "mean_atom_of_the_channel_faces": {"bonds_to_insulator_anions": 2.438, "bonds_to_insulator_cations": 0.188, "bonds_along_the_face": 0.0, "share_with_under_four_bonds": 0.0}, "largest_force_left_ev_angstrom": 0.168, "quench_ps": 13.8, "structure_from_learned_potential": {"lattice_angstrom": [[13.113, 0.0, 0.0], [0.0, 13.113, 0.0], [0.0, 0.0, 36.253]], "sites_fractional": [["In", 0.0128, 0.9988, 0.4397], ["In", 0.2755, 0.2774, 0.4399], ["In", 0.0319, 0.5614, 0.4546], ["In", 0.2669, 0.7157, 0.4555], ["In", 0.5494, 0.0548, 0.4595], ["In", 0.7516, 0.2342, 0.4586], ["In", 0.49, 0.4716, 0.4544], ["In", 0.7291, 0.7161, 0.4608], ["Sb", 0.1184, 0.3941, 0.4097], ["Sb", 0.3869, 0.1191, 0.4061], ["Sb", 0.1398, 0.8554, 0.4065], ["Sb", 0.3928, 0.6159, 0.4059], ["Sb", 0.6295, 0.3616, 0.4099], ["Sb", 0.876, 0.1311, 0.4047], ["Sb", 0.6312, 0.8816, 0.4116], ["Sb", 0.8748, 0.6346, 0.4075], ["In", 0.0042, 0.2568, 0.3623], ["In", 0.2483, 0.9959, 0.3629], ["In", 0.0018, 0.754, 0.3612], ["In", 0.2527, 0.5028, 0.3621], ["In", 0.5021, 0.2513, 0.3614], ["In", 0.75, 0.999, 0.3626], ["In", 0.5095, 0.7607, 0.3632], ["In", 0.7493, 0.4966, 0.3646], ["Sb", 0.125, 0.125, 0.3165], ["Sb", 0.375, 0.375, 0.3165], ["Sb", 0.125, 0.625, 0.3165], ["Sb", 0.375, 0.875, 0.3165], ["Sb", 0.625, 0.125, 0.3165], ["Sb", 0.875, 0.375, 0.3165], ["Sb", 0.625, 0.625, 0.3165], ["Sb", 0.875, 0.875, 0.3165], ["In", 0.0, 0.0, 0.2713], ["In", 0.25, 0.25, 0.2713], ["In", 0.0, 0.5, 0.2713], ["In", 0.25, 0.75, 0.2713], ["In", 0.5, 0.0, 0.2713], ["In", 0.75, 0.25, 0.2713], ["In", 0.5, 0.5, 0.2713], ["In", 0.75, 0.75, 0.2713], ["Sb", 0.125, 0.375, 0.2261], ["Sb", 0.375, 0.125, 0.2261], ["Sb", 0.125, 0.875, 0.2261], ["Sb", 0.375, 0.625, 0.2261], ["Sb", 0.625, 0.375, 0.2261], ["Sb", 0.875, 0.125, 0.2261], ["Sb", 0.625, 0.875, 0.2261], ["Sb", 0.875, 0.625, 0.2261], ["In", 0.0, 0.25, 0.1809], ["In", 0.25, 0.0, 0.1809], ["In", 0.0, 0.75, 0.1809], ["In", 0.25, 0.5, 0.1809], ["In", 0.5, 0.25, 0.1809], ["In", 0.75, 0.0, 0.1809], ["In", 0.5, 0.75, 0.1809], ["In", 0.75, 0.5, 0.1809], ["Sb", 0.125, 0.125, 0.1356], ["Sb", 0.375, 0.375, 0.1356], ["Sb", 0.125, 0.625, 0.1356], ["Sb", 0.375, 0.875, 0.1356], ["Sb", 0.625, 0.125, 0.1356], ["Sb", 0.875, 0.375, 0.1356], ["Sb", 0.625, 0.625, 0.1356], ["Sb", 0.875, 0.875, 0.1356], ["In", 0.0008, 0.9989, 0.0924], ["In", 0.2444, 0.2575, 0.0904], ["In", 0.0092, 0.4937, 0.0868], ["In", 0.2467, 0.7513, 0.0892], ["In", 0.501, 0.9983, 0.0913], ["In", 0.7364, 0.2623, 0.0909], ["In", 0.5074, 0.4945, 0.0889], ["In", 0.7453, 0.7487, 0.0889], ["Sb", 0.1243, 0.3639, 0.039], ["Sb", 0.3735, 0.1288, 0.0492], ["Sb", 0.1144, 0.8787, 0.0442], ["Sb", 0.3819, 0.6305, 0.0467], ["Sb", 0.6396, 0.389, 0.0392], ["Sb", 0.8836, 0.1411, 0.0537], ["Sb", 0.6384, 0.8921, 0.047], ["Sb", 0.8704, 0.6143, 0.0417], ["In", 0.9726, 0.2198, 0.9886], ["In", 0.2156, 0.0408, 0.008], ["In", 0.989, 0.7473, 0.9988], ["In", 0.288, 0.4692, 0.0044], ["In", 0.4941, 0.2592, 0.0052], ["In", 0.767, 0.0347, 0.0038], ["In", 0.4912, 0.7883, 0.0079], ["In", 0.8357, 0.4921, 0.9781], ["O", 0.0079, 0.5124, 0.6748], ["Ta", 0.5222, 0.573, 0.797], ["O", 0.4481, 0.2349, 0.8712], ["O", 0.9553, 0.5206, 0.5068], ["O", 0.1496, 0.3548, 0.649], ["Ti", 0.4903, 0.0514, 0.6832], ["O", 0.0186, 0.7094, 0.5408], ["Ti", 0.3524, 0.6782, 0.5461], ["O", 0.1244, 0.1541, 0.6872], ["Ti", 0.5883, 0.2723, 0.8755], ["Ti", 0.3254, 0.3195, 0.5902], ["O", 0.2569, 0.2271, 0.4968], ["O", 0.8356, 0.6222, 0.5668], ["Ti", 0.7496, 0.5273, 0.5852], ["Ti", 0.4997, 0.8225, 0.664], ["O", 0.6223, 0.5724, 0.578], ["Ti", 0.9308, 0.2608, 0.8628], ["O", 0.2363, 0.0002, 0.602], ["O", 0.6083, 0.3714, 0.5812], ["O", 0.1448, 0.2364, 0.7638], ["O", 0.772, 0.3573, 0.7664], ["Ti", 0.1449, 0.2172, 0.6431], ["O", 0.5362, 0.3664, 0.9122], ["Ta", 0.8491, 0.8711, 0.9272], ["O", 0.6363, 0.4813, 0.6987], ["O", 0.332, 0.4162, 0.9033], ["O", 0.4743, 0.1953, 0.9504], ["O", 0.6229, 0.0633, 0.6485], ["Ti", 0.2561, 0.5849, 0.818], ["Ti", 0.5667, 0.1925, 0.7656], ["O", 0.7456, 0.5678, 0.891], ["O", 0.9213, 0.1106, 0.8693], ["O", 0.6916, 0.1337, 0.7764], ["O", 0.2269, 0.4501, 0.7061], ["Ta", 0.5899, 0.8377, 0.5229], ["O", 0.4511, 0.1714, 0.7925], ["Ta", 0.6376, 0.486, 0.9097], ["Ti", 0.6378, 0.9084, 0.8911], ["Ti", 0.6904, 0.3684, 0.7202], ["Ti", 0.9989, 0.9978, 0.88], ["O", 0.6209, 0.2719, 0.8253], ["O", 0.841, 0.2754, 0.8264], ["O", 0.0054, 0.3871, 0.7799], ["Ti", 0.1249, 0.9338, 0.6203], ["O", 0.3534, 0.033, 0.6926], ["O", 0.2249, 0.4025, 0.5754], ["O", 0.9049, 0.343, 0.6384], ["O", 0.1343, 0.6587, 0.475], ["Ta", 0.3123, 0.8173, 0.7852], ["O", 0.3421, 0.7432, 0.9211], ["O", 0.8208, 0.4835, 0.832], ["Ti", 0.8786, 0.5396, 0.8764], ["O", 0.2332, 0.5512, 0.6363], ["Ti", 0.3103, 0.9061, 0.9435], ["O", 0.6898, 0.4746, 0.9565], ["O", 0.9183, 0.1956, 0.7502], ["O", 0.4173, 0.5721, 0.5712], ["O", 0.8471, 0.256, 0.9029], ["O", 0.5089, 0.936, 0.4986], ["Ta", 0.5632, 0.0148, 0.597], ["Ta", 0.5207, 0.4801, 0.5571], ["Ti", 0.7247, 0.1263, 0.6762], ["O", 0.2964, 0.086, 0.8439], ["O", 0.7483, 0.0007, 0.9041], ["O", 0.2297, 0.9056, 0.8123], ["Ti", 0.0053, 0.3942, 0.9246], ["O", 0.2815, 0.6779, 0.7794], ["O", 0.0678, 0.2639, 0.8397], ["Ti", 0.9149, 0.3416, 0.7487], ["Ti", 0.1003, 0.4178, 0.6898], ["Ti", 0.0652, 0.166, 0.7326], ["Ti", 0.8283, 0.1191, 0.9141], ["O", 0.5438, 0.1297, 0.719], ["O", 0.2772, 0.0215, 0.5218], ["Ta", 0.243, 0.755, 0.8765], ["O", 0.8343, 0.1348, 0.6466], ["O", 0.8216, 0.2358, 0.5766], ["O", 0.7067, 0.26, 0.6895], ["O", 0.1133, 0.1426, 0.9803], ["O", 0.839, 0.4183, 0.7093], ["O", 0.2889, 0.595, 0.8687], ["O", 0.3507, 0.6445, 0.5012], ["Ti", 0.3948, 0.2573, 0.5124], ["O", 0.4198, 0.5346, 0.6823], ["O", 0.1328, 0.0851, 0.462], ["O", 0.0087, 0.8218, 0.8014], ["Ti", 0.2811, 0.9152, 0.6911], ["Ti", 0.0208, 0.7667, 0.8474], ["O", 0.0125, 0.991, 0.5994], ["O", 0.0412, 0.53, 0.5865], ["Ti", 0.2084, 0.6916, 0.9591], ["O", 0.439, 0.0012, 0.5669], ["O", 0.3588, 0.7675, 0.8412], ["O", 0.2736, 0.23, 0.924], ["O", 0.3603, 0.8263, 0.665], ["O", 0.5286, 0.9233, 0.6962], ["Ti", 0.2454, 0.5188, 0.9106], ["O", 0.801, 0.9078, 0.9732], ["O", 0.121, 0.8032, 0.6035], ["O", 0.275, 0.8135, 0.5463], ["O", 0.0392, 0.1939, 0.6131], ["O", 0.5376, 0.7094, 0.9616], ["Ti", 0.8824, 0.4583, 0.6634], ["O", 0.6197, 0.1436, 0.5763], ["Ta", 0.3633, 0.9082, 0.5212], ["O", 0.8416, 0.3602, 0.4716], ["Ti", 0.1786, 0.5286, 0.5909], ["O", 0.0815, 0.9004, 0.5369], ["O", 0.9152, 0.5163, 0.9274], ["O", 0.2061, 0.832, 0.9638], ["Ti", 0.3688, 0.1986, 0.8314], ["Ti", 0.7969, 0.9868, 0.5053], ["O", 0.0636, 0.1153, 0.5355], ["Ti", 0.3103, 0.4691, 0.6649], ["O", 0.6547, 0.1774, 0.9038], ["Ti", 0.9905, 0.0039, 0.5492], ["O", 0.1156, 0.6516, 0.9902], ["O", 0.2762, 0.863, 0.7377], ["O", 0.8452, 0.1403, 0.963], ["O", 0.7334, 0.8599, 0.5025], ["O", 0.3307, 0.8564, 0.4764], ["Ta", 0.1386, 0.331, 0.8043], ["O", 0.6016, 0.9119, 0.8418], ["O", 0.6207, 0.4754, 0.804], ["O", 0.2153, 0.6382, 0.5628], ["O", 0.9237, 0.9764, 0.4876], ["O", 0.3516, 0.1943, 0.5607], ["Ti", 0.8139, 0.0949, 0.7603], ["O", 0.4786, 0.1658, 0.4959], ["Ta", 0.6876, 0.2648, 0.5606], ["O", 0.1572, 0.6943, 0.8364], ["O", 0.7785, 0.0541, 0.7146], ["Ti", 0.506, 0.8126, 0.8349], ["O", 0.9325, 0.8711, 0.8727], ["Ti", 0.1614, 0.1565, 0.9311], ["O", 0.2922, 0.9064, 0.8882], ["O", 0.6341, 0.0968, 0.9825], ["O", 0.5638, 0.6909, 0.8212], ["O", 0.9592, 0.4039, 0.8754], ["Ti", 0.576, 0.1047, 0.9391], ["O", 0.3717, 0.3785, 0.6319], ["O", 0.2672, 0.2015, 0.6196], ["O", 0.9483, 0.6522, 0.8604], ["Ti", 0.9636, 0.5926, 0.5513], ["O", 0.1776, 0.4746, 0.8099], ["O", 0.45, 0.852, 0.7884], ["Ti", 0.8207, 0.4638, 0.5011], ["O", 0.0691, 0.0095, 0.831], ["O", 0.2591, 0.0337, 0.9518], ["O", 0.2906, 0.5662, 0.9563], ["O", 0.1221, 0.8454, 0.8744], ["O", 0.9379, 0.7732, 0.9458], ["O", 0.9369, 0.0005, 0.9257], ["O", 0.52, 0.6096, 0.7477], ["O", 0.1279, 0.4543, 0.9227], ["O", 0.0625, 0.0354, 0.7498], ["O", 0.3917, 0.3541, 0.4729], ["O", 0.6872, 0.3852, 0.8731], ["O", 0.1558, 0.9289, 0.6692], ["Ti", 0.5397, 0.581, 0.6986], ["O", 0.3848, 0.3613, 0.9757], ["O", 0.5435, 0.4915, 0.5085], ["Ti", 0.3923, 0.3103, 0.9276], ["O", 0.8481, 0.0199, 0.55], ["O", 0.4053, 0.8914, 0.9773], ["O", 0.5447, 0.9822, 0.9187], ["O", 0.8807, 0.9989, 0.7871], ["O", 0.5411, 0.8869, 0.6231], ["O", 0.3939, 0.5303, 0.8099], ["O", 0.6792, 0.2682, 0.5111], ["O", 0.4231, 0.3627, 0.5522], ["O", 0.5818, 0.3196, 0.7471], ["O", 0.274, 0.2929, 0.8186], ["O", 0.5271, 0.5755, 0.9014], ["O", 0.1295, 0.0543, 0.8944], ["O", 0.7085, 0.0765, 0.4798], ["O", 0.6358, 0.9301, 0.5629], ["O", 0.4451, 0.082, 0.629], ["O", 0.1622, 0.6669, 0.9126], ["Ti", 0.1772, 0.112, 0.5058], ["Ta", 0.7341, 0.3775, 0.8192], ["Ti", 0.4801, 0.6986, 0.9192], ["O", 0.7801, 0.4267, 0.5503], ["O", 0.0217, 0.3197, 0.7122], ["Ti", 0.1313, 0.7819, 0.555], ["Ti", 0.3418, 0.0857, 0.5943], ["O", 0.5989, 0.7223, 0.4941], ["O", 0.5613, 0.6991, 0.6746], ["O", 0.7307, 0.8094, 0.9064], ["O", 0.9409, 0.3687, 0.972], ["O", 0.4623, 0.7913, 0.5448], ["Ti", 0.013, 0.959, 0.7895], ["O", 0.5282, 0.7961, 0.8877], ["Ti", 0.2119, 0.9848, 0.8555], ["O", 0.753, 0.5649, 0.4808], ["O", 0.7903, 0.5196, 0.6336], ["O", 0.0532, 0.252, 0.9234], ["Ti", 0.9032, 0.2205, 0.6168]]}, "structure_after_r2scan": {"lattice_angstrom": [[13.113, 0.0, 0.0], [0.0, 13.113, 0.0], [0.0, 0.0, 36.253]], "sites_fractional": [["In", 0.0126, 0.9949, 0.4369], ["In", 0.2738, 0.2711, 0.4383], ["In", 0.0403, 0.5768, 0.4588], ["In", 0.2722, 0.7212, 0.4522], ["In", 0.5492, 0.0446, 0.4586], ["In", 0.7446, 0.2332, 0.4559], ["In", 0.4827, 0.4667, 0.4542], ["In", 0.7231, 0.6967, 0.4602], ["Sb", 0.1187, 0.3976, 0.4128], ["Sb", 0.3897, 0.1161, 0.4056], ["Sb", 0.1413, 0.8539, 0.4052], ["Sb", 0.3908, 0.6089, 0.4039], ["Sb", 0.6273, 0.3641, 0.4093], ["Sb", 0.8756, 0.1292, 0.4039], ["Sb", 0.6293, 0.8694, 0.4132], ["Sb", 0.8818, 0.6375, 0.4093], ["In", 0.0042, 0.2576, 0.3626], ["In", 0.2502, 0.9972, 0.3621], ["In", 0.0024, 0.754, 0.3599], ["In", 0.248, 0.4981, 0.3612], ["In", 0.5019, 0.2505, 0.3607], ["In", 0.748, 0.9941, 0.363], ["In", 0.507, 0.7576, 0.3625], ["In", 0.7533, 0.4986, 0.3649], ["Sb", 0.125, 0.125, 0.3165], ["Sb", 0.375, 0.375, 0.3165], ["Sb", 0.125, 0.625, 0.3165], ["Sb", 0.375, 0.875, 0.3165], ["Sb", 0.625, 0.125, 0.3165], ["Sb", 0.875, 0.375, 0.3165], ["Sb", 0.625, 0.625, 0.3165], ["Sb", 0.875, 0.875, 0.3165], ["In", 0.0, 0.0, 0.2713], ["In", 0.25, 0.25, 0.2713], ["In", 0.0, 0.5, 0.2713], ["In", 0.25, 0.75, 0.2713], ["In", 0.5, 0.0, 0.2713], ["In", 0.75, 0.25, 0.2713], ["In", 0.5, 0.5, 0.2713], ["In", 0.75, 0.75, 0.2713], ["Sb", 0.125, 0.375, 0.2261], ["Sb", 0.375, 0.125, 0.2261], ["Sb", 0.125, 0.875, 0.2261], ["Sb", 0.375, 0.625, 0.2261], ["Sb", 0.625, 0.375, 0.2261], ["Sb", 0.875, 0.125, 0.2261], ["Sb", 0.625, 0.875, 0.2261], ["Sb", 0.875, 0.625, 0.2261], ["In", 0.0, 0.25, 0.1809], ["In", 0.25, 0.0, 0.1809], ["In", 0.0, 0.75, 0.1809], ["In", 0.25, 0.5, 0.1809], ["In", 0.5, 0.25, 0.1809], ["In", 0.75, 0.0, 0.1809], ["In", 0.5, 0.75, 0.1809], ["In", 0.75, 0.5, 0.1809], ["Sb", 0.125, 0.125, 0.1356], ["Sb", 0.375, 0.375, 0.1356], ["Sb", 0.125, 0.625, 0.1356], ["Sb", 0.375, 0.875, 0.1356], ["Sb", 0.625, 0.125, 0.1356], ["Sb", 0.875, 0.375, 0.1356], ["Sb", 0.625, 0.625, 0.1356], ["Sb", 0.875, 0.875, 0.1356], ["In", 0.997, 0.0026, 0.0922], ["In", 0.242, 0.2596, 0.0903], ["In", 0.0079, 0.4946, 0.0871], ["In", 0.2438, 0.7537, 0.089], ["In", 0.4976, 0.0013, 0.0916], ["In", 0.7337, 0.265, 0.0905], ["In", 0.5054, 0.4978, 0.0884], ["In", 0.743, 0.7512, 0.0897], ["Sb", 0.1183, 0.3628, 0.0383], ["Sb", 0.3667, 0.1272, 0.0481], ["Sb", 0.1077, 0.8802, 0.0436], ["Sb", 0.3783, 0.6339, 0.045], ["Sb", 0.635, 0.3888, 0.0375], ["Sb", 0.8774, 0.1417, 0.0517], ["Sb", 0.6331, 0.8923, 0.0471], ["Sb", 0.8634, 0.612, 0.0429], ["In", 0.9601, 0.217, 0.9854], ["In", 0.207, 0.0409, 0.007], ["In", 0.9839, 0.7438, 0.0006], ["In", 0.2812, 0.4723, 0.0048], ["In", 0.4847, 0.26, 0.0051], ["In", 0.7582, 0.0307, 0.0031], ["In", 0.485, 0.7933, 0.0066], ["In", 0.8246, 0.4924, 0.9789], ["O", 0.0003, 0.4908, 0.6697], ["Ta", 0.5094, 0.5631, 0.7957], ["O", 0.4372, 0.2365, 0.8717], ["O", 0.9528, 0.5204, 0.5061], ["O", 0.1266, 0.3254, 0.6443], ["Ti", 0.473, 0.0319, 0.6812], ["O", 0.9955, 0.7131, 0.5368], ["Ti", 0.3539, 0.6643, 0.5391], ["O", 0.1171, 0.1419, 0.6885], ["Ti", 0.5773, 0.2711, 0.877], ["Ti", 0.3124, 0.3035, 0.588], ["O", 0.2547, 0.2166, 0.4944], ["O", 0.8267, 0.6127, 0.567], ["Ti", 0.7445, 0.5125, 0.5832], ["Ti", 0.4943, 0.807, 0.6678], ["O", 0.6152, 0.5532, 0.5795], ["Ti", 0.9207, 0.2589, 0.8652], ["O", 0.237, 0.9784, 0.5957], ["O", 0.6008, 0.3524, 0.5803], ["O", 0.1342, 0.2305, 0.7653], ["O", 0.761, 0.3527, 0.7661], ["Ti", 0.135, 0.1885, 0.6415], ["O", 0.5261, 0.3654, 0.9141], ["Ta", 0.8419, 0.8589, 0.9279], ["O", 0.6295, 0.465, 0.6969], ["O", 0.3232, 0.4163, 0.9027], ["O", 0.4599, 0.1913, 0.9503], ["O", 0.6119, 0.0469, 0.6507], ["Ti", 0.2445, 0.5834, 0.8183], ["Ti", 0.5478, 0.1795, 0.7615], ["O", 0.7337, 0.5674, 0.8907], ["O", 0.9083, 0.1102, 0.8767], ["O", 0.6753, 0.128, 0.7728], ["O", 0.2227, 0.4371, 0.6972], ["Ta", 0.6006, 0.8303, 0.5273], ["O", 0.4406, 0.1696, 0.7933], ["Ta", 0.6249, 0.4868, 0.91], ["Ti", 0.6339, 0.9047, 0.8883], ["Ti", 0.6814, 0.3536, 0.7195], ["Ti", 0.9864, 0.9909, 0.8843], ["O", 0.6179, 0.262, 0.8287], ["O", 0.8344, 0.2718, 0.827], ["O", 0.9944, 0.3816, 0.7802], ["Ti", 0.1291, 0.8944, 0.6086], ["O", 0.3355, 0.005, 0.6845], ["O", 0.2132, 0.3841, 0.5713], ["O", 0.902, 0.3086, 0.6411], ["O", 0.1384, 0.6867, 0.4834], ["Ta", 0.2956, 0.8156, 0.7848], ["O", 0.3327, 0.7468, 0.9203], ["O", 0.8092, 0.4771, 0.8326], ["Ti", 0.8655, 0.5379, 0.8764], ["O", 0.2299, 0.5435, 0.6288], ["Ti", 0.3019, 0.9074, 0.9428], ["O", 0.6792, 0.4771, 0.9564], ["O", 0.9055, 0.1901, 0.7494], ["O", 0.4124, 0.56, 0.568], ["O", 0.8248, 0.2652, 0.9015], ["O", 0.5207, 0.9278, 0.5003], ["Ta", 0.557, 0.003, 0.5988], ["Ta", 0.5144, 0.465, 0.5564], ["Ti", 0.7191, 0.1087, 0.6751], ["O", 0.283, 0.0885, 0.8444], ["O", 0.7442, 0.9954, 0.9007], ["O", 0.2156, 0.9074, 0.8117], ["Ti", 0.995, 0.3974, 0.925], ["O", 0.2667, 0.6746, 0.7795], ["O", 0.0583, 0.2629, 0.8411], ["Ti", 0.9049, 0.3349, 0.7486], ["Ti", 0.0939, 0.3981, 0.6846], ["Ti", 0.0557, 0.1607, 0.7334], ["Ti", 0.795, 0.13, 0.9119], ["O", 0.5108, 0.118, 0.7175], ["O", 0.2851, 0.0084, 0.5174], ["Ta", 0.2305, 0.7575, 0.8764], ["O", 0.8199, 0.1085, 0.6419], ["O", 0.8197, 0.2298, 0.575], ["O", 0.6994, 0.2403, 0.6902], ["O", 0.1042, 0.1436, 0.9794], ["O", 0.8293, 0.4029, 0.7078], ["O", 0.2768, 0.5969, 0.8686], ["O", 0.3636, 0.6308, 0.494], ["Ti", 0.3912, 0.2473, 0.5108], ["O", 0.4201, 0.5331, 0.675], ["O", 0.1368, 0.0768, 0.4583], ["O", 0.9945, 0.8207, 0.8011], ["Ti", 0.2675, 0.8845, 0.6874], ["Ti", 0.0069, 0.7659, 0.8472], ["O", 0.015, 0.951, 0.5882], ["O", 0.0398, 0.5273, 0.5829], ["Ti", 0.2024, 0.6924, 0.9594], ["O", 0.4409, 0.9906, 0.5657], ["O", 0.3446, 0.7673, 0.8402], ["O", 0.2605, 0.2319, 0.9239], ["O", 0.357, 0.7895, 0.6699], ["O", 0.517, 0.9104, 0.6997], ["Ti", 0.2369, 0.5187, 0.9104], ["O", 0.7879, 0.9042, 0.9716], ["O", 0.1385, 0.7785, 0.5848], ["O", 0.2763, 0.7947, 0.5329], ["O", 0.0293, 0.1545, 0.6124], ["O", 0.5304, 0.7177, 0.9593], ["Ti", 0.8764, 0.4311, 0.6614], ["O", 0.6207, 0.126, 0.5773], ["Ta", 0.3726, 0.8952, 0.5158], ["O", 0.8474, 0.3439, 0.4734], ["Ti", 0.1773, 0.5182, 0.5831], ["O", 0.0893, 0.891, 0.5199], ["O", 0.9031, 0.5159, 0.9274], ["O", 0.2015, 0.8322, 0.9649], ["Ti", 0.3575, 0.1996, 0.8318], ["Ti", 0.7982, 0.9936, 0.5012], ["O", 0.0695, 0.0998, 0.5327], ["Ti", 0.3087, 0.4671, 0.6585], ["O", 0.6433, 0.1729, 0.9062], ["Ti", 0.9927, 0.9877, 0.54], ["O", 0.1113, 0.6502, 0.9907], ["O", 0.2548, 0.8554, 0.7369], ["O", 0.835, 0.1317, 0.9588], ["O", 0.7269, 0.8757, 0.5031], ["O", 0.3531, 0.8551, 0.4685], ["Ta", 0.1264, 0.3288, 0.805], ["O", 0.5959, 0.904, 0.8384], ["O", 0.6078, 0.4653, 0.8037], ["O", 0.2178, 0.6126, 0.5507], ["O", 0.9266, 0.9673, 0.4852], ["O", 0.3415, 0.1812, 0.5582], ["Ti", 0.8007, 0.0896, 0.7591], ["O", 0.4763, 0.1567, 0.4951], ["Ta", 0.6831, 0.2501, 0.5597], ["O", 0.1437, 0.696, 0.8368], ["O", 0.7736, 0.0392, 0.7138], ["Ti", 0.4966, 0.8093, 0.8321], ["O", 0.9172, 0.8658, 0.8724], ["Ti", 0.1495, 0.1574, 0.9305], ["O", 0.2773, 0.9073, 0.8873], ["O", 0.6233, 0.0926, 0.9818], ["O", 0.5489, 0.6849, 0.8177], ["O", 0.9495, 0.4031, 0.876], ["Ti", 0.559, 0.0976, 0.9399], ["O", 0.3597, 0.3636, 0.6299], ["O", 0.2578, 0.1826, 0.6176], ["O", 0.9349, 0.6501, 0.8597], ["Ti", 0.9553, 0.5928, 0.5506], ["O", 0.1645, 0.4731, 0.8108], ["O", 0.4334, 0.8499, 0.7866], ["Ti", 0.8224, 0.4523, 0.4994], ["O", 0.0525, 0.0087, 0.8321], ["O", 0.2486, 0.0342, 0.9507], ["O", 0.2838, 0.5661, 0.9556], ["O", 0.1071, 0.8467, 0.8747], ["O", 0.9201, 0.7557, 0.9479], ["O", 0.9491, 0.9699, 0.9303], ["O", 0.5057, 0.5903, 0.7455], ["O", 0.1189, 0.4557, 0.9234], ["O", 0.0466, 0.0316, 0.7514], ["O", 0.3885, 0.3468, 0.4724], ["O", 0.6706, 0.3873, 0.8728], ["O", 0.1534, 0.8841, 0.6592], ["Ti", 0.5367, 0.5692, 0.6968], ["O", 0.3755, 0.3618, 0.9755], ["O", 0.5402, 0.4784, 0.5081], ["Ti", 0.3815, 0.3106, 0.9279], ["O", 0.8525, 0.0258, 0.5453], ["O", 0.3995, 0.8982, 0.9761], ["O", 0.5393, 0.9772, 0.9161], ["O", 0.8616, 0.9987, 0.7889], ["O", 0.5179, 0.88, 0.6272], ["O", 0.3808, 0.5259, 0.8103], ["O", 0.6727, 0.254, 0.5106], ["O", 0.4148, 0.3494, 0.552], ["O", 0.5704, 0.3076, 0.7459], ["O", 0.2642, 0.294, 0.8188], ["O", 0.5141, 0.5753, 0.9015], ["O", 0.1178, 0.0568, 0.894], ["O", 0.7079, 0.0777, 0.475], ["O", 0.6357, 0.9047, 0.5712], ["O", 0.4388, 0.0748, 0.627], ["O", 0.1533, 0.6704, 0.9132], ["Ti", 0.1821, 0.0969, 0.5024], ["Ta", 0.7233, 0.3709, 0.8194], ["Ti", 0.4702, 0.7014, 0.9178], ["O", 0.7733, 0.4158, 0.5475], ["O", 0.0155, 0.3116, 0.713], ["Ti", 0.1268, 0.7654, 0.532], ["Ti", 0.3364, 0.0704, 0.591], ["O", 0.6327, 0.705, 0.5073], ["O", 0.5701, 0.6899, 0.6771], ["O", 0.7199, 0.8045, 0.9053], ["O", 0.9278, 0.3681, 0.9716], ["O", 0.4617, 0.7811, 0.5414], ["Ti", 0.9952, 0.9583, 0.7913], ["O", 0.5171, 0.7941, 0.8844], ["Ti", 0.1962, 0.9871, 0.8548], ["O", 0.7475, 0.5411, 0.4752], ["O", 0.7867, 0.4905, 0.6309], ["O", 0.0353, 0.2521, 0.9235], ["Ti", 0.8962, 0.1938, 0.6145]]}, "definitions": "The barrier for holes is the channel's valence edge less the insulator's, and that for electrons is the insulator's conduction edge less the channel's. By our own rule, the glass's valence edge passes over one filled level for every 20 anions, which in oxides usually puts it 0.2 to 0.7 eV under the highest, and with nitrogen can put it further. Its conduction edge passes over up to as many empty levels that are spread over fewer than ten atoms.", "notes_on_the_results": {"caveats": ["The channel has next to no gap in this calculation, and any that the real one has would lower the barrier for electrons."]}, "run_times": ["r²SCAN and HSE06 on the channel's crystal in our DFT code (8 atoms): 59 s on 16 vCPUs (AMD EPYC).", "melt, quench and vibrations of the glass with PET-MAD, 6 runs (93 atoms): 1,829 to 2,070 s each on 4 vCPUs (AMD EPYC).", "r²SCAN relaxation of the glass in our DFT code, 6 runs (93 atoms): 192 to 493 s each on 16 vCPUs (AMD EPYC, Intel Xeon).", "levels of the glass in our DFT code, once with HSE06 and twice with dielectric-dependent PBE0, 6 runs (93 atoms): 245 to 669 s each on 16 vCPUs (AMD EPYC, Intel Xeon).", "melt and quench of the insulator on the channel with PET-MAD, 10 runs (286 atoms): 699 to 1,769 s each on 16 vCPUs (AMD EPYC, Intel Xeon).", "r²SCAN relaxation of the stack in our DFT code, 10 runs (286 atoms): 529 to 2,100 s each on 16 vCPUs (AMD EPYC, Intel Xeon)."]}